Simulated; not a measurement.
{"material": "amorphous SiO₂/largely crystalline HfO₂ with an oxide layer of 75% Sr and 25% Li", "family": "dipole layers between amorphous silica and largely crystalline hafnia", "design": {"dopant": "Sr", "codopant": "Li", "share": 25}, "added_cations_1e14_per_cm2": {"Li": 1.81, "Sr": 5.44}, "method": "Learned potentials made this structure. NEP89 quenched the two films, and PET-MAD relaxed them, and then, with every mass set to 25 u, melted the middle of the stack at 5000 K, held it at 3200 K for 4.5 ps, cooled it to 1400 K in 9 ps and then to 100 K, and relaxed it. r²SCAN in our DFT code at 500 eV (PAW, Γ point, dipole correction) then relaxed it for up to 12 steps, towards 0.12 eV/Å. Atoms tagged 0 stayed where the potentials put them, and those tagged 2 moved as one body. The undoped stacks' and crystalline oxides' values were calculated beforehand in our DFT code, with the same PAW files. A threshold shift is the vacuum step of a blank, which is the same stack with a layer of HfO₂, less this stack's.", "check_against_measurements": {"summary": "This method missed its check against measured shifts twice. At first, against the stack with no layer, only three of La, Al, Y, Mg and Sc had the right sign, where four were asked. The blank was brought in after that, and Ti, Ta, Sr and three lanthanides were tried, the last with Y standing in for them in the melt. Differences between layers were then 0.32 V off (root mean square), where 0.25 was allowed and predicting no change gives 0.44. Against the blank, ten of the 11 shifts were too negative, and two of the three measured as positive weren't reproduced. The most negative shift was about twice the largest reported for it, and for the four new elements with negative measured shifts, differences were no better than predicting none. So the check supports a large change's direction, and not its size. Most measured doses are unknown, and two values are inferred from abstracts. The other elements, and the gap, thickness and energy, are unchecked.", "properties": {"threshold shift": {"bar": "missed, with differences between layers 0.32 V off, where 0.25 was allowed and predicting no change gives 0.44, and two of three measured positive shifts not reproduced", "least_change_taken_as_resolved": "0.75 V"}}}, "limits": "There is no silicon channel, gate metal or fixed charge, and the layer was put at the interface by hand. The potentials have no explicit long-range electrostatics. PET-MAD's energies favour large dipoles more than r²SCAN's do, so it probably exaggerates differences between layers. The slab's free faces can set its gap. The melt's height is fixed by an assumed volume for each oxide, which the added thickness mostly repeats.", "zero_of_the_shifts": "The blank only adds HfO₂ to HfO₂, which should shift nothing, yet its vacuum step lies 0.26 ± 0.05 V from that of the stack with no layer, for an unknown cause. So the zero of these shifts is unsure by about that much, and those from the blank were mostly more negative than the measured ones.", "cells": 128, "threshold_shift_V": {"mean": -1.219, "standard_error": 0.075}, "added_thickness_angstrom": {"mean": 2.085, "standard_error": 0.025}, "slab_gap_r2SCAN_plus_HSE06_opening_eV": {"mean": 4.867, "standard_error": 0.04}, "energy_per_cation_from_crystalline_oxide_eV": {"mean": -1.043, "standard_error": 0.031}, "single_cells_shifts_V": [-0.88, -0.87, 0.16, -0.37, -1.37, -0.63, -2.26, -1.17, -3.01, -1.02, -0.65, -0.88, -2.28, -1.83, 0.43, -1.14, -1.92, -1.11, 0.4, -0.52, -1.53, -2.32, 0.26, -0.7, -0.44, -0.42, -1.76, -2.15, -0.36, -0.32, -1.41, -3.18, -1.85, 0.14, 0.31, -0.61, -1.93, -0.85, -3.04, -1.18, -0.85, 0.26, -1.68, -2.32, 0.05, -0.76, -0.77, -0.75, -1.63, -1.95, -3.13, -1.93, -0.98, -1.36, -0.81, -2.33, -1.25, -1.75, -0.94, -2.65, -0.52, -2.06, -0.4, -1.45, -1.91, -2.19, -0.72, -1.4, -1.77, -0.12, -1.12, -1.43, -0.85, -0.73, -1.67, -2.45, -0.26, -1.27, -2.74, -1.32, -1.99, -0.97, -1.19, -1.64, -1.17, -1.8, -1.3, -0.48, -0.85, -1.23, -2.0, -1.54, 0.8, -0.55, -1.24, -0.26, -1.79, -0.54, -1.03, -1.54, -1.25, -1.28, -0.6, -1.17, 0.8, -1.36, -1.18, -0.56, -1.41, -1.45, -1.34, -1.47, 0.06, -2.1, -1.41, -0.85, -1.85, -2.9, -0.01, -1.91, -2.93, -1.79, -0.09, -1.74, -0.94, -0.45, -2.21, -2.12], "report": "Means over 128 cells, each ± its standard error. Learned potentials melted, quenched and relaxed them, and r²SCAN relaxed their middles further.\nThreshold shift from the blank: −1.22 ± 0.07 V. Single cells scatter by 0.85 V, with quartiles of −1.79, −1.24 and −0.65 V.\nThat is a dipole of −0.45 ± 0.03 D for each added cation, counted positive where the hafnia's side is positive.\nFrom the stack with no layer, the shift would be −0.95 ± 0.08 V. The check against measurements didn't settle which zero is better.\nFormal ionic charges on the same atoms, with no electronic screening, would give −1.26 ± 0.28 V from the blank.\nIn 4 of the cells, HSE06 at fixed atoms moves the shift by +0.02 ± 0.02 V. That isn't included.\nNo measured shift was compared for Li.\nMeasured with Sr alone, in other stacks: the most negative of five caps of unknown dose (Kirsch et al., Applied Physics Letters, 2008), whose shifts were 0.25 to 0.6 V in size (Sivasubramani et al., VLSI Symposium 2007).\nLi: effective coordination number 3.0, with Li–O bonds of 1.94 Å. Of its oxygens, 61% also bind Si and 46% Hf. Its depths have a standard deviation of 3.0 Å.\nSr: effective coordination number 5.1, with Sr–O bonds of 2.52 Å. Of its oxygens, 57% also bind Si and 56% Hf. Its depths have a standard deviation of 1.8 Å.\nAgainst the stack with no layer, Si–O–Si bridges change by −1.7 ± 0.2 a cell, and oxygens on just one Si by +3.6 ± 0.4. Against the blank, whose HfO₂ itself opens about two bridges, they change by +0.3 ± 0.2 and −0.5 ± 0.4.\nThickness added to the stack with no layer: +2.08 ± 0.02 Å. The melt was held 2.15 Å taller, by an assumed 29.6 Å³ for each added cation with its oxygen, so this thickness mostly repeats an input.\nGap of the whole slab: 4.87 ± 0.04 eV, against 5.09 in the blank. It is r²SCAN's mean of 3.83 eV, plus the 1.03 eV that HSE06 adds in 4 of the cells.\nIn r²SCAN the highest filled state lies 94% on O, with 28% in the two unmelted outer layers. In r²SCAN the lowest empty state lies 56% on O, 24% on Hf, 13% on Si, 5% on Sr, with 59% in the two unmelted outer layers. A state's shares are as our DFT code divides it among the atoms, and another division would give other shares.\nEnergy to take in a cation from Li₂O (space group 225, relaxed in r²SCAN in VASP) and SrO (space group 225, relaxed in r²SCAN in VASP): −1.04 ± 0.03 eV. It includes what the fast quench leaves in the glass.\nr²SCAN's root mean square force on the melted atoms was 0.26 eV/Å before it relaxed them. The largest force left in a cell has a median of 0.10 eV/Å, and is at most 1.31.", "run_times": ["melt and quench of 2 cells with the learned potential PET-MAD, 64 runs (159 atoms): 2,457 to 6,247 s each on 4 vCPUs (AMD EPYC, Intel Xeon).", "r²SCAN relaxation in our DFT code, 128 runs (159 atoms): 148 to 805 s each on 16 vCPUs (AMD EPYC, Intel Xeon).", "HSE06 single point in our DFT code, 4 runs (159 atoms): 485 to 818 s each on 16 vCPUs (AMD EPYC, Intel Xeon)."]}